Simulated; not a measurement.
{"formula": "Ba2Ru2P2N", "space_group": "C2/m", "property": "Bader charges", "method": {"name": "r²SCAN, with Bader's analysis of the density", "program": "our DFT code", "known_error": "In our tests on over 100 crystals, our DFT code's and VASP's mean charges of an element differed by 0.01 e in the median, and by about 0.3 e at most, in perchlorates, where our DFT code's match a calculation with all the electrons."}, "notes": ["A Bader charge is not an oxidation state: in a salt it's usually smaller, and in an alloy it also counts how the atoms share the space.", "Our own script averages the atoms' charges, and gives any maximum of the density on a bond between two like atoms of a non-metal or metalloid to those atoms.", "Electrons between the atoms, as in an electride, count as an atom's unless the density has a maximum there."], "structure": {"cell": {"a": 11.544, "b": 3.962, "c": 7.48, "beta": 122.98}, "sites": [["Ba", "4i", 0.4368, 0, 0.677], ["Ru", "4i", 0.1833, 0, 0.0596], ["P", "4i", 0.2015, 0, 0.765], ["N", "2a", 0, 0, 0]], "relaxed_in": "r²SCAN", "starting_structure": "a calculated one from the Alexandria database"}, "values": {"mean_charges_e": {"Ba": 1.27, "Ru": 0.14, "P": -0.8, "N": -1.23}, "mean_basin_volumes_Å3": {"Ba": 25.2, "Ru": 17.5, "P": 22.4, "N": 13.1}}, "ground_state": {"method": "r²SCAN", "program": "our DFT code", "energy_above_hull_meV_per_atom": 88, "magnetic_order": "none"}, "run_times": {"this_property": ["Our DFT code, r²SCAN single point with Bader charges (7 atoms, 675 k-points): 9 s on 16 vCPUs (AMD EPYC)."]}}